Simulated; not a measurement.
{"material": "amorphous SiO₂/largely crystalline HfO₂ with an oxide layer of 50% Ba and 50% Te", "family": "dipole layers between amorphous silica and largely crystalline hafnia", "design": {"dopant": "Te", "codopant": "Ba", "share": 50}, "added_cations_1e14_per_cm2": {"Ba": 3.63, "Te": 3.63}, "method": "Learned potentials made this structure. NEP89 quenched the two films, and PET-MAD relaxed them, and then, with every mass set to 25 u, melted the middle of the stack at 5000 K, held it at 3200 K for 4.5 ps, cooled it to 1400 K in 9 ps and then to 100 K, and relaxed it. r²SCAN at 500 eV (PAW, Γ point, dipole correction) then relaxed it for up to 12 steps, towards 0.12 eV/Å. Atoms tagged 0 stayed where the potentials put them, and those tagged 2 moved as one body. The undoped stacks' and crystalline oxides' values were calculated beforehand in the DFT code, with the same PAW files. A threshold shift is the vacuum step of a blank, which is the same stack with a layer of HfO₂, less this stack's.", "check_against_measurements": "This method missed its check: for six elements, differences between mean shifts were 0.32 V off, where 0.25 was allowed and predicting no change gives 0.44. That supports a large change's direction, and not its size. The other quantities are unchecked. No measured shift was compared for Ba. No measured shift was compared for Te.", "limits": "There is no silicon channel, gate metal or fixed charge, and the layer was put at the interface by hand. The potentials have no explicit long-range electrostatics. PET-MAD's energies favour large dipoles more than r²SCAN's do, so it probably exaggerates differences between layers. The slab's free faces can set its gap. The melt's height is fixed by an assumed volume for each oxide, which the added thickness mostly repeats.", "note": "This is one small glass. Its step scatters from glass to glass by 0.6 to 1.2 V, depending on the layer, so only the mean of many is a prediction. A state's shares are as the DFT code divides it among the atoms, and another division would give other shares.", "zero_of_the_shifts": "The blank only adds HfO₂ to HfO₂, which should shift nothing, yet its vacuum step lies 0.26 ± 0.05 V from that of the stack with no layer, for an unknown cause. So the zero of these shifts is unsure by about that much, and those from the blank were mostly more negative than the measured ones.", "threshold_shift_of_all_cells_V": {"mean": -1.042, "standard_error": 0.08, "cells": 127, "mean_from_the_stack_with_no_layer": -0.766}, "r2SCAN": {"vacuum_step_hafnia_less_silica_eV": -0.305, "slab_gap_eV": 2.815, "highest_filled_state_shares": {"Si": 0.0, "O": 0.94, "Hf": 0.05, "Ba": 0.0, "Te": 0.0}, "lowest_empty_state_shares": {"Si": 0.02, "O": 0.48, "Hf": 0.01, "Ba": 0.01, "Te": 0.48}, "threshold_shift_V": -0.855, "largest_force_left_eV_per_angstrom": 0.117, "dopants": {"Ba": {"effective_coordination_number": 6.47, "oxygen_bond_angstrom": 2.738, "share_of_its_oxygens_on_Si": 0.27, "share_of_its_oxygens_on_Hf": 0.68}, "Te": {"effective_coordination_number": 3.14, "oxygen_bond_angstrom": 1.889, "share_of_its_oxygens_on_Si": 0.38, "share_of_its_oxygens_on_Hf": 0.46}}, "Si_O_Si_bridges": 45, "oxygens_on_one_Si": 7, "O_O_bonds": 0}, "structure_from_the_learned_potentials": {"cell_angstrom": [10.5, 10.5, 30.0], "elements": "Si Si O O Si O Si O Si Si O O O O O O Si O O Si O O Si O O O O O Si O O O O Si O O Si Si O O Si O Si Si O O Si Si O O O O O O Si O O O O O O O Si O O Si O Si Si O O Si O O O O O O Hf O Hf O O O Hf O O O O O O O Hf O O Hf O O O Hf O Hf Hf Hf Hf O Hf O Hf Hf O Hf O O O O O Hf O O Hf Hf O O Hf Hf O O O O O O O O O Hf Hf O O O Hf O Hf Hf O O O Ba Ba Te Te O O O O Ba O O Ba O O Te Te O", "tags": "01010000111000011101111001001111111001100001110001010110001110011110111022211112211121111122122211112122122121122121211221212111121112221121111211111111111111111111", "positions_angstrom": [[4.026, 0.804, 6.059], [8.093, 3.68, 11.838], [7.85, 9.579, 5.213], [7.754, 6.624, 9.878], [6.425, 9.243, 5.971], [7.815, 1.216, 8.427], [9.622, 6.257, 5.888], [5.628, 2.714, 8.707], [4.907, 7.993, 10.752], [2.738, 2.576, 10.603], [3.529, 10.11, 16.911], [0.784, 2.546, 5.368], [5.471, 4.987, 5.42], [0.204, 5.222, 5.188], [9.85, 6.064, 7.507], [5.481, 7.777, 9.249], [6.842, 2.006, 9.503], [1.877, 9.922, 9.469], [6.724, 6.075, 7.48], [6.414, 6.463, 8.984], [10.414, 4.603, 9.767], [3.678, 3.797, 10.164], [0.384, 4.481, 11.374], [9.876, 7.841, 5.542], [8.093, 5.905, 5.379], [4.66, 9.512, 11.226], [2.8, 4.302, 5.308], [1.184, 4.244, 7.381], [7.519, 6.733, 11.487], [6.115, 0.991, 10.523], [1.707, 6.267, 8.866], [2.188, 1.956, 9.221], [7.35, 2.812, 13.044], [4.742, 4.036, 8.983], [5.618, 5.215, 9.616], [3.598, 0.368, 7.593], [8.024, 10.09, 8.337], [2.026, 6.648, 10.408], [5.973, 7.266, 11.769], [4.524, 2.376, 5.903], [1.084, 0.961, 5.672], [5.212, 10.276, 5.587], [9.383, 9.387, 5.783], [8.679, 9.498, 11.345], [9.675, 3.407, 11.968], [3.625, 1.48, 11.436], [1.238, 4.073, 5.769], [2.177, 0.593, 8.382], [4.113, 4.438, 7.56], [9.186, 6.513, 14.823], [6.049, 7.687, 5.572], [3.472, 7.262, 10.8], [2.629, 0.649, 5.191], [8.038, 9.528, 9.858], [10.325, 6.116, 13.784], [6.734, 9.429, 7.573], [9.28, 9.691, 7.388], [1.032, 0.646, 7.259], [7.622, 3.112, 10.391], [1.486, 3.057, 11.504], [10.187, 10.036, 11.096], [10.432, 10.447, 5.09], [4.257, 4.004, 6.003], [8.135, 0.104, 12.418], [10.084, 5.756, 12.227], [1.136, 9.41, 10.798], [1.96, 9.81, 12.169], [0.467, 5.274, 8.401], [4.994, 0.568, 11.606], [8.453, 8.006, 11.964], [0.961, 7.83, 10.754], [6.55, 6.152, 5.886], [5.519, 9.751, 24.098], [7.985, 8.332, 22.755], [2.97, 9.875, 24.211], [1.031, 8.342, 18.604], [0.867, 3.0, 16.466], [0.32, 1.109, 22.294], [1.687, 2.74, 18.532], [10.492, 9.903, 24.254], [9.821, 1.328, 23.901], [3.601, 7.686, 18.043], [0.142, 8.245, 22.15], [3.775, 6.272, 20.023], [9.588, 4.666, 23.768], [3.875, 9.788, 19.899], [1.328, 10.254, 20.567], [7.271, 4.302, 19.605], [9.901, 2.876, 18.796], [0.175, 4.716, 22.101], [3.081, 6.532, 24.139], [8.009, 4.48, 22.584], [4.884, 1.099, 20.095], [0.585, 2.991, 24.048], [8.454, 6.358, 24.229], [6.741, 9.936, 22.528], [5.906, 8.87, 17.955], [6.346, 9.813, 20.55], [2.535, 4.52, 18.012], [1.826, 4.805, 15.97], [5.549, 1.276, 22.292], [4.952, 7.992, 19.94], [4.224, 8.215, 23.65], [1.914, 2.987, 22.522], [7.634, 9.915, 18.8], [2.737, 8.242, 22.235], [1.626, 9.938, 22.605], [8.644, 8.147, 18.496], [4.276, 1.028, 23.902], [2.181, 10.026, 18.794], [1.236, 6.686, 20.57], [9.646, 8.007, 23.806], [0.394, 6.418, 24.11], [5.489, 4.972, 22.077], [2.814, 4.78, 22.294], [9.02, 2.529, 21.204], [5.802, 1.719, 24.91], [5.39, 4.9, 20.101], [7.913, 3.14, 16.606], [8.672, 2.938, 24.61], [6.95, 6.307, 22.712], [9.054, 4.402, 20.466], [8.06, 0.848, 23.18], [8.59, 0.292, 17.284], [4.344, 4.916, 23.804], [9.835, 7.558, 20.076], [3.226, 1.466, 18.676], [5.42, 7.956, 21.955], [8.53, 6.45, 21.124], [3.5, 2.992, 23.973], [9.038, 10.148, 20.2], [4.694, 3.092, 19.895], [3.475, 3.622, 15.061], [5.573, 6.744, 24.086], [2.754, 1.124, 22.381], [1.708, 6.442, 22.541], [10.217, 1.256, 20.292], [1.423, 2.747, 20.491], [6.032, 4.271, 24.59], [10.026, 5.733, 19.11], [9.433, 2.067, 16.905], [6.225, 6.643, 19.368], [1.984, 6.445, 18.76], [6.861, 2.785, 23.67], [0.73, 7.582, 13.78], [5.53, 0.707, 13.115], [1.811, 5.414, 11.388], [10.206, 8.601, 16.297], [1.188, 1.868, 13.805], [7.516, 1.119, 13.918], [2.33, 8.578, 13.634], [0.752, 4.863, 14.301], [6.25, 1.051, 18.729], [7.556, 5.214, 12.091], [1.136, 6.389, 16.837], [8.009, 5.711, 17.231], [3.276, 6.246, 15.083], [9.318, 1.383, 14.699], [5.406, 2.539, 16.94], [1.72, 9.829, 14.83], [5.709, 5.103, 15.903], [4.546, 8.596, 16.679], [4.598, 5.054, 14.427], [0.716, 0.846, 18.228]]}, "structure_after_r2SCAN": {"cell_angstrom": [10.5, 10.5, 30.0], "elements": "Si Si O O Si O Si O Si Si O O O O O O Si O O Si O O Si O O O O O Si O O O O Si O O Si Si O O Si O Si Si O O Si Si O O O O O O Si O O O O O O O Si O O Si O Si Si O O Si O O O O O O Hf O Hf O O O Hf O O O O O O O Hf O O Hf O O O Hf O Hf Hf Hf Hf O Hf O Hf Hf O Hf O O O O O Hf O O Hf Hf O O Hf Hf O O O O O O O O O Hf Hf O O O Hf O Hf Hf O O O Ba Ba Te Te O O O O Ba O O Ba O O Te Te O", "tags": "01010000111000011101111001001111111001100001110001010110001110011110111022211112211121111122122211112122122121122121211221212111121112221121111211111111111111111111", "positions_angstrom": [[4.026, 0.804, 6.059], [8.076, 3.625, 11.849], [7.85, 9.579, 5.213], [7.774, 6.57, 9.887], [6.425, 9.243, 5.971], [7.815, 1.216, 8.427], [9.622, 6.257, 5.888], [5.628, 2.714, 8.707], [4.917, 7.943, 10.756], [2.732, 2.562, 10.545], [3.306, 9.223, 16.532], [0.784, 2.546, 5.368], [5.471, 4.987, 5.42], [0.204, 5.222, 5.188], [9.85, 6.064, 7.507], [5.508, 7.756, 9.256], [6.826, 1.984, 9.498], [1.847, 9.965, 9.503], [6.724, 6.075, 7.48], [6.434, 6.441, 8.993], [10.392, 4.564, 9.726], [3.691, 3.786, 10.168], [0.369, 4.43, 11.321], [9.876, 7.841, 5.542], [8.093, 5.905, 5.379], [4.665, 9.462, 11.21], [2.8, 4.302, 5.308], [1.184, 4.244, 7.381], [7.538, 6.677, 11.497], [6.082, 0.94, 10.47], [1.722, 6.237, 8.86], [2.206, 1.996, 9.137], [7.356, 2.736, 13.043], [4.744, 4.031, 8.981], [5.622, 5.202, 9.616], [3.598, 0.368, 7.593], [8.024, 10.09, 8.337], [2.033, 6.611, 10.407], [5.991, 7.224, 11.768], [4.524, 2.376, 5.903], [1.084, 0.961, 5.672], [5.212, 10.276, 5.587], [9.383, 9.387, 5.783], [8.682, 9.449, 11.351], [9.662, 3.352, 11.934], [3.576, 1.419, 11.35], [1.238, 4.073, 5.769], [2.177, 0.593, 8.382], [4.113, 4.438, 7.56], [9.178, 6.317, 14.714], [6.049, 7.687, 5.572], [3.485, 7.203, 10.797], [2.629, 0.649, 5.191], [8.108, 9.498, 9.838], [10.337, 5.952, 13.693], [6.734, 9.429, 7.573], [9.28, 9.691, 7.388], [1.032, 0.646, 7.259], [7.596, 3.075, 10.4], [1.457, 3.021, 11.41], [10.213, 9.991, 11.218], [10.432, 10.447, 5.09], [4.257, 4.004, 6.003], [8.008, 0.023, 12.367], [10.05, 5.715, 12.121], [1.15, 9.363, 10.825], [2.047, 9.663, 12.169], [0.467, 5.274, 8.401], [4.953, 0.528, 11.552], [8.466, 7.956, 11.967], [0.956, 7.795, 10.698], [6.55, 6.152, 5.886], [5.496, 9.226, 23.845], [7.962, 7.807, 22.502], [2.947, 9.35, 23.958], [1.098, 7.83, 18.379], [0.796, 2.629, 16.259], [0.324, 0.592, 22.054], [1.67, 2.267, 18.279], [10.47, 9.378, 24.001], [9.798, 0.804, 23.648], [3.765, 6.896, 17.749], [0.112, 7.706, 21.888], [3.748, 5.804, 19.897], [9.565, 4.141, 23.516], [3.82, 9.244, 19.558], [1.281, 9.752, 20.299], [7.184, 3.753, 19.395], [9.873, 2.421, 18.63], [0.145, 4.215, 21.85], [3.058, 6.008, 23.886], [7.986, 3.955, 22.332], [4.826, 0.559, 19.843], [0.562, 2.466, 23.795], [8.431, 5.833, 23.976], [6.718, 9.412, 22.275], [5.878, 8.39, 17.689], [6.26, 9.301, 20.282], [2.566, 4.032, 17.761], [1.804, 4.407, 15.759], [5.526, 0.751, 22.04], [4.957, 7.484, 19.697], [4.201, 7.69, 23.397], [1.891, 2.462, 22.269], [7.576, 9.475, 18.574], [2.714, 7.717, 21.982], [1.603, 9.413, 22.352], [8.627, 7.713, 18.334], [4.253, 0.503, 23.649], [2.116, 9.569, 18.512], [1.199, 6.12, 20.307], [9.623, 7.482, 23.553], [0.371, 5.893, 23.857], [5.474, 4.413, 21.827], [2.792, 4.255, 22.042], [9.035, 2.034, 21.058], [5.779, 1.194, 24.657], [5.304, 4.372, 19.87], [7.853, 2.73, 16.456], [8.649, 2.413, 24.357], [6.927, 5.782, 22.459], [8.974, 3.867, 20.241], [8.037, 0.323, 22.927], [8.519, -0.133, 17.049], [4.321, 4.391, 23.551], [9.805, 6.978, 19.857], [3.196, 0.943, 18.307], [5.419, 7.443, 21.71], [8.462, 5.928, 20.884], [3.477, 2.468, 23.72], [8.899, 9.804, 19.996], [4.612, 2.558, 19.637], [3.427, 3.25, 14.786], [5.55, 6.22, 23.833], [2.731, 0.599, 22.128], [1.685, 5.917, 22.288], [10.202, 0.78, 20.077], [1.454, 2.233, 20.23], [6.009, 3.746, 24.337], [9.91, 5.22, 18.864], [9.381, 1.657, 16.73], [6.17, 6.091, 19.087], [2.028, 5.958, 18.535], [6.838, 2.26, 23.418], [0.82, 7.366, 13.719], [5.452, 0.715, 13.065], [1.794, 5.367, 11.365], [10.11, 8.266, 16.193], [1.028, 1.7, 13.582], [7.433, 1.029, 13.885], [2.249, 8.58, 13.764], [0.693, 4.614, 14.113], [6.176, 0.577, 18.48], [7.533, 5.156, 12.102], [1.129, 5.952, 16.641], [7.913, 5.316, 17.045], [3.28, 5.869, 14.89], [9.25, 1.16, 14.555], [5.333, 2.227, 16.809], [1.301, 9.804, 14.719], [5.686, 4.697, 15.589], [4.584, 7.895, 16.41], [4.539, 4.674, 14.154], [0.648, 0.394, 17.974]]}, "run_times": ["melt and quench of 2 cells with the learned potential PET-MAD, 64 runs (164 atoms): 2,436 to 5,922 s each on 4 vCPUs (AMD EPYC, Intel Xeon).", "r²SCAN relaxation, 127 runs (164 atoms): 134 to 1,048 s each on 16 vCPUs (AMD EPYC, Intel Xeon).", "HSE06 single point, 4 runs (164 atoms): 400 to 877 s each on 16 vCPUs (AMD EPYC, Intel Xeon)."]}